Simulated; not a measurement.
{"fragment": "SiHN(CH2CH(CH3)(O))(CH3)2", "formula": "SiC5H13NO", "face": "Ni(111)", "about": "Part of a network of reactions for the thermal atomic layer deposition of Ni on itself. The slab was cut from the crystal at rev-vdW-DF2's lattice (a = 3.497 Å), and is 6.1 Å thick, with its lowest 50% of atoms held. It's a magnet in rev-vdW-DF2, with up to 0.7 μB on an atom, and the learned potentials that proposed its structures take no spin. In rev-vdW-DF2's tests of this slab with Cl, CO and an adatom, a finer k-mesh than the energies' moved an energy of adsorption by up to 0.01 eV (0.8%), a wider cell (where the site was the same) by 0.007 eV (0.4%), and more held layers by 0.01 eV (0.6%), where the percentages are of those energies' mean size. r²SCAN+rVV10 makes the clean slab a stronger magnet than rev-vdW-DF2 does (0.81 μB an atom against 0.65), and can stand apart on it: counted from CH₄ and H₂, it puts a C atom 0.48 eV higher, against at most 0.13 on the pure metals without spin.", "method": "Plane-wave PAW DFT. rev-vdW-DF2 made the structures and vibrations, from starts that learned potentials proposed, and r²SCAN+rVV10, optB88-vdW and RPBE are single points on those structures. optB88-vdW is close kin to rev-vdW-DF2, so their agreement shows little, and RPBE has no dispersion, so it binds large fragments too weakly. A star marks what is adsorbed. Each fragment is alone in its cell on a clean face, where a film that grows is crowded and rough. Energies are electronic, with no zero-point energy unless they say so. The slab is Ni64, with its lowest 32 atoms held, in a cell of 0.85 nm² by 25 Å, with a dipole correction. Its k-mesh is 2×2 shifted for structures and 3×3 shifted for energies, which are extrapolated from a Gaussian smearing of 0.2 eV. Each energy had a search for lower electronic states. rev-vdW-DF2's also tested for a magnet, and the other methods have spin only where it found one. Free molecules and solids were relaxed in rev-vdW-DF2 too, in cells and meshes of their own, and each method has one cutoff for them and the slab. Atoms count as bonded within 1.22 times the sum of their covalent radii plus 0.1 Å, and hollows of different stacking aren't told apart. Wavenumbers are with the slab held still, so by the reduced mass the stretch of a bond to one of its atoms is too low, by up to about half where that atom is much the lighter.", "search": "The learned potential PET-MAD relaxed 112 starts, which were made by docking it at random sites. It then tried 96 changes to the lowest. Another learned potential relaxed 144 more starts. DFT relaxed 5 of the proposed structures.", "known_errors": ["Against 9 binding energies of H, O and small molecules on Ru, Rh and Ir, derived from measurements, the mean absolute error was 0.33 eV (29% of the mean size) in rev-vdW-DF2, 0.49 (43%) in r²SCAN+rVV10, 0.33 (29%) in optB88-vdW and 0.29 (25%) in RPBE. In rev-vdW-DF2, all of them were too strong. RPBE's error is mostly that of NH₃ and two alkanes, which it binds too weakly or not at all. In rev-vdW-DF2, 7 differences between them of over 0.2 eV (0.61 on average) were 25% off, and 100% had the right sign. So rev-vdW-DF2 missed our pass mark (0.2 eV and 25%, with differences under 50% off and 85% right in sign). Trends between faces are barely tested. No measured case had a halogen, a precursor or a large ligand, or was on Mo or a compound.", "A random 75 early fragments were searched again, about three times as hard and from another seed. In rev-vdW-DF2 that found a state over 0.1 eV lower (3% of a mean formation energy) in 6 of them, by at most 0.8 eV. The larger ones among them had had about 50 to 65 starts on PET-MAD, where later ones have 112."], "first_starts_that_became_something_else_on_PET-MAD": {"SiN(CH2CH(CH3)(O))(CH3)2* + H*": 21, "cyclo[CH(CH3)CH2N(CH3)2SiHO]*": 8, "cyclo[CH(CH3)CH2N(CH3)2SiO]* + H*": 6, "SiHN(CH2C(CH3)(O))(CH3)2* + H*": 4, "others": 8}, "formation_energy_eV": {"reaction": "5 CH4(g) + H2O(g) + NH3(g) + SiH4(g) → SiHN(CH2CH(CH3)(O))(CH3)2* + 8 H2(g)", "rev-vdW-DF2": 2.3, "r²SCAN+rVV10": 2.49, "optB88-vdW": 2.23, "RPBE": 5.43, "range": "3.20 eV, 103% of their mean size (0.26 eV without RPBE)", "signs": "agree"}, "in_rev-vdW-DF2": {"bonded": "O to 3 Ni; Si to 3 Ni", "bonds_to_the_slab_Å": {"O7–Ni(s)": [1.96, 1.96, 1.96], "Si20–Ni(s)": [2.16, 2.21, 2.4]}, "own_bonds_Å": {"C1–C5": 1.52, "C5–O7": 1.43, "C5–C8": 1.53, "C8–N11": 1.49, "N11–C12": 1.48, "N11–C16": 1.49, "N11–Si20": 2.15, "Si20–H21": 1.51}, "bader_charge_e": 0.16, "bader_charges_e": {"C1": 0.01, "C5": 0.5, "O7": -1.05, "C8": 0.27, "N11": -1.06, "C12": 0.29, "C16": 0.27, "Si20": 1.32}, "work_function_eV": {"clean": 5.33, "with_it": 3.0}, "d_band_centre_of_the_bonded_atoms_when_clean_eV": -1.46, "moment_of_the_cell_μB": {"clean": 41.45, "with_it": 40.32}, "largest_move_of_a_slab_atom_Å": 0.24, "wavenumbers_cm-1": "49 67 72 149 154 163 173 212 239 244 250 283 294 330 354 380 412 422 454 475 541 546 804 846 867 900 909 974 1001 1043 1070 1076 1103 1148 1166 1218 1261 1285 1303 1349 1362 1386 1397 1420 1424 1427 1435 1437 1447 1457 2011 2872 2910 2912 2923 2925 2930 2993 2995 3000 3020 3027 3055", "poses_and_their_eV_above_it_on_the_structures_mesh": [["O to 3 Ni; Si to 3 Ni", 0.0], ["O to 3 Ni; Si to 3 Ni", 0.08], ["O to 3 Ni; Si to 4 Ni; H to 1 Ni", 0.22], ["O to 3 Ni; Si to 4 Ni; H to 1 Ni", 0.23]], "structure_Å": "C1 0.00 0.00 3.26; H2 -0.99 0.36 2.93; H3 0.77 0.67 2.84; H4 0.05 0.05 4.36; C5 0.24 -1.42 2.78; H6 1.22 -1.78 3.15; O7 0.33 -1.44 1.35; C8 -0.90 -2.35 3.21; H9 -1.33 -2.00 4.17; H10 -1.69 -2.30 2.44; N11 -0.54 -3.79 3.40; C12 0.39 -3.93 4.55; H13 1.36 -3.49 4.31; H14 0.54 -5.00 4.76; H15 -0.04 -3.44 5.44; C16 -1.79 -4.53 3.69; H17 -2.48 -4.41 2.85; H18 -2.25 -4.14 4.62; H19 -1.56 -5.60 3.81; Si20 0.29 -4.87 1.73; H21 0.67 -5.86 2.82; Ni(s) 1.63 -0.75 0.05; Ni(s) -0.95 -0.76 0.03; Ni(s) 0.35 -3.03 0.20; Ni(s) -0.99 -5.10 0.01; Ni(s) 1.65 -5.08 0.00"}, "run_times": ["a search for a fragment's poses with the learned potential PET-MAD (85 atoms): 858 s on 16 vCPUs (AMD EPYC).", "relaxations with a learned potential, and not DFT (85 atoms): 19 s on one shared H100.", "rev-vdW-DF2 relaxation of a slab, 6 runs (64 to 85 atoms): 78 to 1,113 s each on 16 vCPUs (AMD EPYC, Intel Xeon).", "rev-vdW-DF2 single point on a slab, with a search for lower electronic states, 3 runs (64 to 85 atoms): 123 to 248 s each on 16 vCPUs (AMD EPYC, Intel Xeon).", "r²SCAN+rVV10 single point on a slab, with a search for lower electronic states, 2 runs (64 to 85 atoms): 859 to 1,276 s each on 16 vCPUs (AMD EPYC, Intel Xeon).", "optB88-vdW single point on a slab, with a search for lower electronic states, 2 runs (64 to 85 atoms): 352 to 463 s each on 16 vCPUs (Intel Xeon).", "RPBE single point on a slab, with a search for lower electronic states, 2 runs (64 to 85 atoms): 187 to 438 s each on 16 vCPUs (Intel Xeon).", "rev-vdW-DF2 force constants of an adsorbate by finite differences in the DFT code, 4 runs (85 atoms): 884 to 1,941 s each on 16 vCPUs (AMD EPYC, Intel Xeon)."]}